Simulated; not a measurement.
{"series": "the reactions of one O vacancy (at O209, a vacancy of O) in a stack of amorphous HfO₂ on amorphous InGaZn₄O₇, by the reagent", "what_changes": "the reagent", "about": "These values are gathered from the members' own records, and the series may have further members that aren't given here. A pair of members is compared in the methods that have both. The methods disagree on it if two put it in opposite orders, each by more than any stated margin, and it's otherwise too close to tell if one is within that margin. Signs are counted likewise. A percentage is null where the mean size is within the margin. Agreement between methods doesn't show that they're right.", "quantities": [{"quantity": "the reverse barrier, in eV", "methods_and_checks": [{"for": ["H₂"], "about": "Plane-wave PAW DFT, with waves that fade out about a cutoff of 510 eV and end at 561, the one k-point (¼, ¼, ¼) and 0.01 eV of Gaussian smearing. A learned potential proposed each route, and r²SCAN and HSE06 each relaxed its ends and its elastic band, unless a member's note says otherwise. The other hybrids are single points on HSE06's path, and the other functionals on r²SCAN's. Each member has its own lowest route, so the partner atoms can differ, as well as what the series changes. A route has a start and an end. Each is this route's own local minimum, with the reactants or the products side by side, and their lowest form can lie well under it. A site alone was relaxed once from the clean stack's structure, with no search for lower forms. Against 10 measured activation energies of H₂'s reaction with dangling bonds and of the H's loss, with zero-point terms, HSE06 was 0.35 eV off on average (16% of their size). That missed our marks, but beat predicting no change between like cases. The others' mean misses were: HISS 0.36 eV (17%), r²SCAN 0.39 eV (18%). At the Si and Ge of a channel, its barriers counted from H₂ in the gas were on average 0.33 eV too low (21%), and its energies to free an H atom 0.48 eV too high (18%). Some of the measured barriers count from H₂ dissolved in the oxide, which could move that first error by 0.1 eV (6%) either way. Those are all in Si, SiGe, SiC or SiO₂, and no other material's, passivant's or step's energy was checked."}, {"for": ["a proton that strips its H"], "about": "Plane-wave PAW DFT, with waves that fade out about a cutoff of 510 eV and end at 561, the one k-point (¼, ¼, ¼) and 0.01 eV of Gaussian smearing. A learned potential proposed each route, and r²SCAN and HSE06 each relaxed its ends and its elastic band, unless a member's note says otherwise. The other hybrids are single points on HSE06's path, and the other functionals on r²SCAN's. Each member has its own lowest route, so the partner atoms can differ, as well as what the series changes. A route has a start and an end. Each is this route's own local minimum, with the reactants or the products side by side, and their lowest form can lie well under it. Against 10 measured activation energies of H₂'s reaction with dangling bonds and of the H's loss, with zero-point terms, HSE06 was 0.35 eV off on average (16% of their size). That missed our marks, but beat predicting no change between like cases. The others' mean misses were: HISS 0.36 eV (17%), r²SCAN 0.39 eV (18%). At the Si and Ge of a channel, its barriers counted from H₂ in the gas were on average 0.33 eV too low (21%), and its energies to free an H atom 0.48 eV too high (18%). Some of the measured barriers count from H₂ dissolved in the oxide, which could move that first error by 0.1 eV (6%) either way. Those are all in Si, SiGe, SiC or SiO₂, and no other material's, passivant's or step's energy was checked."}], "members": [{"member": "H₂", "note": "The step is the O vacancy + H₂ → 2 H on its cations. In HSE06 an atom over 5 Å away moves by over 0.4 Å between the ends, so the energies may include a change in the stack itself.", "HSE06": 1.14, "HISS": 1.63, "r²SCAN": 0.91, "r²SCAN+rVV10": 0.87, "RPBE": 0.37}, {"member": "a proton that strips its H", "note": "The step is H in the O vacancy + H on a nearby anion → the vacancy + H₂, in a cell of charge +2. In r²SCAN another route's start, with the reactants placed otherwise, lies 0.19 eV under this one's, so the barrier from there is that much higher. In r²SCAN another route's end, with the products placed otherwise, lies 0.10 eV under this one's, so the barrier from there is that much higher.", "HSE06": 0.1, "HISS": 0.14, "r²SCAN": 0.11}], "agreement": {"margin": 0.05, "all methods": {"on_each_member's_sign": {"agree": 2, "disagree": 0}, "on_each_pair's_order": {"agree": 1, "disagree": 0}}, "HISS against HSE06": {"on_each_member's_sign": {"agree": 2, "disagree": 0}, "on_each_pair's_order": {"agree": 1, "disagree": 0}, "mean_difference": 0.265, "mean_absolute_difference_as_percent_of_the_mean_size": 42.7, "mean_absolute_difference_in_changes_between_members_as_percent_of_their_mean_size": 43.3}, "r²SCAN against HSE06": {"on_each_member's_sign": {"agree": 2, "disagree": 0}, "on_each_pair's_order": {"agree": 1, "disagree": 0}, "mean_difference": -0.11, "mean_absolute_difference_as_percent_of_the_mean_size": 19.4, "mean_absolute_difference_in_changes_between_members_as_percent_of_their_mean_size": 23.1}}}]}